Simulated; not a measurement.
{"formula": "TlMnFe2Br8", "space_group": "Cm", "property": "effective masses", "method": {"name": "r²SCAN+U+rVV10 without spin–orbit coupling or phonons, as the bare bands' conductivity masses, averaged over each edge's carriers at 300 K", "program": "The DFT code and BoltzTraP2 26.3.1"}, "notes": ["A carrier's mass is the harmonic mean over directions.", "The distance to the next band is the least at one k-point, among the states within 0.1 eV of the edge.", "A density-of-states mass is that of one band with both spins which would hold as many carriers.", "The moments are held in their order, which a real crystal may have lost at 300 K. Another order, even of nearly the same energy, can halve or double a heavy mass.", "Values are capped at 50 mₑ. A heavier mass is only rough, and the interpolation's noise can make it far too light.", "These masses can depend strongly on the U, and with the same U two codes differed by a quarter in one of our tests. Real carriers in such a crystal may hop as small polarons, which are left out.", "Coordinates of k are in the reciprocal axes of the conventional cell.", "The remaining notes are on the crystal's structure and ground state.", "In our tests on five chlorides and bromides, the gap in r²SCAN with a U was up to 1.5 eV too narrow.", "r²SCAN+U+rVV10 can choose the wrong magnetic order, or give one to a crystal that really has none.", "With a U, an order of the d orbitals can distort a crystal far more than it really does."], "caution": "Some of these results are doubtful; see the notes after them.", "values": {"electron_mass_mₑ": 7.0, "electron_masses_by_direction_mₑ": {"along b": 3.0, "along a": 11, "normal to the ab plane": "over 50"}, "electron_density_of_states_mass_mₑ": 8.2, "effective_density_of_conduction_states_at_300_K_per_cm3": 5.9e+20, "conduction_bottom_at": "near k = (0, 0.61, 0)", "distance_to_the_next_conduction_band_of_its_spin_eV": 0.09, "distance_to_the_conduction_bottom_of_the_other_spin_eV": 2.44, "hole_mass_mₑ": 7.2, "hole_masses_by_direction_mₑ": {"along b": 3.2, "at 11° from c": 15, "at 11° from the normal to the bc plane": 25}, "hole_density_of_states_mass_mₑ": 5.0, "effective_density_of_valence_states_at_300_K_per_cm3": 2.8e+20, "valence_top_at": "near k = (0, 0.58, 0.5)", "distance_to_the_next_valence_band_of_its_spin_eV": 0.43, "distance_to_the_valence_top_of_the_other_spin_eV": 0.49}, "structure": {"cell": {"a": 10.642, "b": 7.517, "c": 9.395, "beta": 97.65}, "sites": [["Tl", "2a", 0, 0, 0], ["Mn", "2a", 0.0115, 0, 0.4745], ["Fe", "2a", 0.4108, 0, 0.7018], ["Fe", "2a", 0.6472, 0, 0.2669], ["Br", "2a", 0.2651, 0, 0.4884], ["Br", "2a", 0.327, 0, 0.9172], ["Br", "2a", 0.7047, 0, 0.029], ["Br", "2a", 0.7731, 0, 0.503], ["Br", "4b", 0.0452, 0.2471, 0.6963], ["Br", "4b", 0.49, 0.251, 0.2763]], "relaxed_in": "r²SCAN+U+rVV10 (U = 1.7 eV on Mn and 2.5 eV on Fe)", "starting_structure": "a calculated one from the Alexandria database"}, "ground_state": {"method": "r²SCAN+U+rVV10", "program": "dft", "energy_above_hull_meV_per_atom": 71, "magnetic_order": "ferrimagnetic", "kind_of_order_is_decided_in_this_method": false}, "notes_on_the_results": {"notes": ["The conduction band comes within 0.02 eV of its bottom at a point near k = (0, 0.58, 0.5) too.", "Electrons, whose edge lies at a point near k = (0, 0.61, 0): 2.98 mₑ along b, 10.8 along a and 400 normal to the ab plane, with a harmonic mean of 6.97. Their band comes within 0.02 eV of that edge at a point near k = (0, 0.58, 0.5), where the gap counts as direct. Their density-of-states mass, that of one band with both spins which would hold as many carriers as all their valleys do, is 8.16 mₑ. At the edge's own wavevector, the next band of its spin lies 0.24 eV higher. Among the states within 0.1 eV of the edge, that vertical distance falls to about 0.09 eV. The other spin's edge lies about 2.44 eV higher.", "The remaining notes are on the crystal's structure and ground state.", "The crystal's relaxation began in space group C2/m with 12 atoms in the primitive cell, and didn't keep that symmetry.", "The magnetic order is undecided, since the lowest states are too close to rank with confidence."], "on_the_method": {"known_error": "We have no test on magnets or on bands as narrow as its electrons' and holes', whose masses depend strongly on the functional and the U, and whose real carriers often hop as small polarons."}}, "run_times": {"this_property": ["r²SCAN+U+rVV10 single point with band energies, 5 runs (12 atoms, 120 k-points, spin-polarised): from 29 s (bands at 2 k-points) to 1.9 min (bands at 320 k-points) on 16 vCPUs (Intel Xeon), summing to 6.4 min.", "BoltzTraP2, band interpolation and Boltzmann transport (12 atoms, 7 bands, 302 irreducible k-points): 4 s on 4 vCPUs (AMD EPYC).", "Together these used 1.7 vCPU-hours."]}}